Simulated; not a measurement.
{"formula": "La2O3", "space_group": "R-3", "property": "spin–orbit splittings at the band edges", "method": {"name": "r²SCAN with spin–orbit coupling", "program": "dft", "known_error": "In our tests on 11 semiconductors with no atom heavier than tellurium, r²SCAN's split-off energies were typically 5% under the measured ones (in Carrier and Wei, arXiv:cond-mat/0403409), while its gaps are usually too narrow, and its spin splittings have had only one test against measurement (Sakano et al., arXiv:1205.3005)."}, "notes": ["The bands, and so the gap, were made self-consistent with spin–orbit coupling, with no atom moved.", "The crystal has an inversion, which with time reversal keeps every level twofold, so no band's spins are split.", "Coordinates of k are in the reciprocal axes of the conventional cell.", "The remaining notes are on the crystal's structure and ground state.", "The gap in r²SCAN is typically 20 to 30% too narrow, by our tests."], "structure": {"cell": {"a": 6.272, "c": 16.626}, "sites": [["La", "3a", 0, 0, 0], ["La", "3b", 0, 0, 0.5], ["La", "6c", 0, 0, 0.2084], ["O", "18f", 0.019, 0.2979, 0.0986]], "relaxed_in": "r²SCAN", "starting_structure": "a calculated one from the Alexandria database"}, "values": {"r²SCAN_gap_without_the_coupling_eV": 4.04, "r²SCAN_gap_with_the_coupling_eV": 4.03, "valence_top_at": "zone-boundary point k = (0.5, 0, 0.5)", "conduction_bottom_at": "Γ", "valence_spin_splitting_meV": 0, "valence_spin_splitting_coefficient_α_eV_Å": 0, "conduction_spin_splitting_meV": 0, "conduction_spin_splitting_coefficient_α_eV_Å": 0}, "measured": ["Measured on La2O3 (P-3m1): band gap 6.0 eV.", "Measured on La2O3 (hexagonal, P-3m1): band gap 5.8 eV.", "Measured on La2O3 (P-3m1): band gap 5.5 eV (optical edge)."], "ground_state": {"method": "r²SCAN", "program": "dft", "energy_above_hull_meV_per_atom": 102, "magnetic_order": "none"}, "notes_on_the_results": {"notes": ["Without the coupling, neither edge is a threefold level that lies clear of the other bands, so no split-off energy is given.", "The remaining notes are on the crystal's structure and ground state.", "The crystal lies 102 meV per atom above another structure of this formula, one from the Materials Project in space group P-3m1."]}, "run_times": {"this_property": ["r²SCAN+SOC single point with band energies (10 atoms, 4×4×4 k-mesh, with a search for the band edges over many further k-points): 8 s on 16 vCPUs (AMD EPYC)."]}}